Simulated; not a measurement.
{"formula": "TbMnO3", "space_group": "Pnma", "property": "the optical frequencies, with the atoms that move in each", "method": {"name": "lattice dynamics at Γ, starting from the crystal as relaxed in revPBE", "program": "our DFT code", "run_in": "revPBE", "as_run": ["Our DFT code calculated the vibrations at Γ by perturbation theory in revPBE, for the relaxed crystal, in its magnetic order and averaged over that order's domains."], "in_general": "The harmonic frequencies at the zone centre of the primitive cell are calculated in the ground state's own method and magnetic order, for a metal or an insulator. They leave out the longitudinal shift, anharmonicity and the rest of the zone, so they can't show that a crystal is stable. Against 15 or more crystals' measurements, r²SCAN's and HSE06's highest frequency was typically 2 or 3% off, more if soft. Our DFT code gives the force constants, or VASP the forces on displaced atoms, from which our own scripts take them. The scripts impose the crystal's symmetry and the acoustic sum rule, and find the modes.", "caveats": ["Our PAW files hold the 4f electrons of Tb in the core, as those of a trivalent ion, so its 4f moments and levels are left out unless a method treats that shell by name."]}, "notes": ["Our DFT code calculated the vibrations at Γ by perturbation theory in revPBE, for the relaxed crystal, in its magnetic order and averaged over that order's domains."], "values": {"lowest_optical_vibration_at_Γ_in_cm⁻¹": 61, "highest_vibration_at_Γ_without_the_longitudinal_shift_in_cm⁻¹": 607}, "structure": {"cell": {"a": 6.009, "b": 7.409, "c": 5.344}, "sites": [["Tb", "4c", 0.0886, 0.25, 0.4822], ["Mn", "4a", 0, 0, 0], ["O", "4c", 0.4638, 0.25, 0.612], ["O", "8d", 0.1666, 0.553, 0.7033]], "relaxed_in": "revPBE", "starting_structure": "a measured one from the Crystallography Open Database"}, "notes_on_the_results": {"notes": ["Optical vibrations at Γ in cm⁻¹, each with the element that has the largest share of its kinetic energy: 61 (73% Tb), 76 (72% Tb), 96 (61% Tb), 103 (97% Tb), 104 (98% Tb), 123 (97% Tb), 128 (96% Tb), 144 (40% Mn), 148 (57% Mn), 149 (94% Tb), 155 (99% Tb), 157 (47% Mn), 164 (78% Mn), 167 (65% Mn), 180 (41% Mn), 183 (60% Mn), 217 (49% O), 228 (60% Mn), 231 (50% Mn), 258 (99% O), 261 (46% O), 265 (96% O), 283 (55% O), 295 (99% O), 296 (99% O), 296 (93% O), 298 (63% O), 299 (90% O), 305 (51% O), 305 (98% O), 307 (99% O), 324 (97% O), 324 (51% Mn), 343 (98% O), 346 (69% O), 361 (100% O), 365 (75% Mn), 366 (88% O), 425 (100% O), 434 (100% O), 438 (100% O), 444 (88% O), 464 (100% O), 468 (90% O), 475 (71% O), 480 (100% O), 488 (67% O), 488 (74% O), 495 (98% O), 497 (100% O), 523 (71% O), 524 (88% O), 531 (90% O), 532 (79% O), 551 (100% O), 585 (100% O), 607 (99% O). In a polar crystal these are the transverse frequencies.", "Each element's frequency in cm⁻¹, if one of its atoms moved in every primitive cell, all in step, with the other atoms held, as a root mean square over sites and directions: Tb 135, Mn 286 and O 403. The root mean square of all the frequencies at Γ, with the three acoustic ones as zero, is 343 cm⁻¹."]}, "run_times": {"this_calculation": ["Our DFT code, revPBE DFPT Γ-point phonons with their ground state (40 atoms, 48 k-points, spin-polarised): 96 min on 16 vCPUs (AMD EPYC)."]}}